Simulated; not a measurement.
{"formula": "GdNiGeSi", "space_group": "Cmcm", "property": "relaxed structure and formation energy", "method": {"name": "r²SCAN", "program": "dft", "known_error": "On alloys and other crystals with few anions or none in our tests, it missed measured formation enthalpies by 0.05 eV per atom and volumes by 1.5% on average. Its competing phases and elements may have used any of our builds. Put on one zero, their energies agreed within 0.13 meV per atom in nine of ten, but about one magnetic run in fifty ended in another state."}, "notes": ["A learned potential took the relaxation's first steps, and DFT finished it. No distortion of lower symmetry was looked for, except any that an order of spins or orbitals brings, so the crystal may be unstable against one.", "The hull is built from a list of measured and predicted phases of these elements, in the same method. Most of those were relaxed by a learned potential and then loosely by DFT, which in a few left the potential's cell as it was.", "In our tests the cohesive energies of 22 transition metals missed by 0.4 eV per atom on average, and a compound carries its elements' errors in proportion.", "The states at the Fermi level are averaged over about 0.1 eV.", "Our list of phases has no other structure of this formula, so none was compared.", "r²SCAN can choose the wrong magnetic order in a metal."], "structure": {"cell": {"a": 4.053, "b": 16.638, "c": 4.038}, "sites": [["Gd", "4c", 0, 0.11, 0.25], ["Ni", "4c", 0, 0.3168, 0.25], ["Ge", "4c", 0, 0.4565, 0.25], ["Si", "4c", 0, 0.7497, 0.25]], "relaxed_in": "r²SCAN", "before_relaxation": {"source": "a calculated one from the Open Quantum Materials Database", "space_group": "Cmcm", "cell": {"a": 4.061, "b": 16.725, "c": 4.083}, "sites": [["Gd", "4c", 0, 0.1096, 0.25], ["Ni", "4c", 0, 0.3167, 0.25], ["Ge", "4c", 0, 0.4565, 0.25], ["Si", "4c", 0, 0.7494, 0.25]]}}, "values": {"formation_energy_eV_per_atom": -0.827, "energy_above_hull_meV_per_atom": 0, "cohesive_energy_eV_per_atom": 5.13, "band_gap_eV": 0.0, "states_at_fermi_level_per_eV_per_atom": 0.33, "unenhanced_sommerfeld_coefficient_mJ_per_K2_per_mol_of_atoms": 0.78, "density_g_per_cm3": 7.72, "volume_Å3_per_atom": 17.02, "magnetic_order": "antiferromagnetic", "kind_of_order_is_decided_in_this_method": true, "net_moment_μB_per_formula_unit": 0.0, "dimensions_of_bonding": 3, "is_polar": false, "nearest_neighbours_Å": {"Ni–Si": 2.3, "Ni–Ge": 2.32, "Gd–Ge": 3.07}, "neighbours": {"Gd": "6 Ge (4 at 3.07 and 2 at 3.26 Å), 4 Si (2 at 3.08 and 2 at 3.09 Å) and 4 Ni at 3.11 Å", "Ni": "4 Si (2 at 2.30 and 2 at 2.31 Å), 1 Ge at 2.32 Å and 4 Gd at 3.11 Å", "Ge": "1 Ni at 2.32 Å, 2 Ge at 2.48 Å and 6 Gd (4 at 3.07 and 2 at 3.26 Å)", "Si": "4 Ni (2 at 2.30 and 2 at 2.31 Å), 4 Si at 2.86 Å and 4 Gd (2 at 3.08 and 2 at 3.09 Å)"}, "shortest_distances_of_other_pairs_Å": {"Ni–Ni": 3.62, "Ge–Si": 3.98}, "lowest_mixture_of_other_formulas": [{"formula": "GdNiGe2", "space_group": "Cmcm", "share_of_atoms": 0.5, "formation_energy_eV_per_atom": -0.737, "structure_is_by_analogy": true}, {"formula": "GdNiSi2", "space_group": "Cmcm", "share_of_atoms": 0.5, "formation_energy_eV_per_atom": -0.849, "structure_is_from": "the Materials Project"}], "energy_above_that_mixture_meV_per_atom": -35}, "notes_on_the_results": {"notes": ["The formation energy is relative to ferromagnetic hcp Gd, ferromagnetic fcc Ni, diamond Ge and diamond Si.", "The relaxed crystal is itself among the listed phases, one from OQMD."]}, "run_times": {"relaxation_and_ground_state": ["The learned potential PET-OMat, first guess at the structure, which DFT may not use (8 atoms): 14 s on 4 vCPUs (AMD EPYC).", "r²SCAN single point, 4 runs (8 atoms, spin-polarised): from 25 s (72 k-points) to 36 s (320 k-points, light settings) on 4 vCPUs (Intel Xeon), summing to 2.0 min.", "r²SCAN single point, 9 runs (spin-polarised): from 16 s to 46 s (both of those: 16 atoms, 192 k-points, light settings) on 16 vCPUs, summing to 3.9 min.", "r²SCAN relaxation, 2 runs (spin-polarised, 4 steps): 16 s (8 atoms, 270 k-points) and 41 s (16 atoms, 336 k-points) on 16 vCPUs (Intel Xeon).", "r²SCAN single point with band energies (16 atoms, 336 k-points, bands at 184 k-points, spin-polarised): 67 s on 16 vCPUs (Intel Xeon).", "Together these used 1.7 vCPU-hours."]}}